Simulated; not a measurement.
{"formula": "Ca3P2", "space_group": "Ia-3", "property": "electric field gradients and quadrupole couplings", "method": {"name": "r²SCAN+rVV10", "program": "dft", "known_error": "In our tests on 74 crystals, 83 quadrupole couplings of various elements lay typically 10% from the measured ones, and within 25% four times in five, though small ones can be far off."}, "notes": ["The gradients are for atoms at rest. Vzz is the tensor's principal value of largest size. A coupling is the size of eQVzz/h, for the isotope's tabulated quadrupole moment Q (Stone, IAEA, INDC(NDS)-0833, 2021). A site's number counts its element's sites in the structure's order.", "The remaining notes are on the crystal's structure and ground state.", "The gap in r²SCAN+rVV10 is typically 20 to 30% too narrow, by our tests."], "caution": "The crystal's structure or ground state is in some doubt; see the notes after the results.", "values": {"sites": {"Ca": {"Vzz_1e21_V_per_m2": -2.49, "asymmetry": 0.45, "Vzz_axis": "towards a neighbouring P", "isotope": "43Ca", "quadrupole_coupling_size_MHz": 2.46, "highest_NQR_line_MHz": 0.516}, "P1": {"Vzz_1e21_V_per_m2": 2.33, "asymmetry": 0.0}, "P2": {"Vzz_1e21_V_per_m2": -1.06, "asymmetry": 0.36}}}, "structure": {"cell": {"a": 13.36}, "sites": [["Ca", "48e", 0.0977, 0.1384, 0.632], ["P", "8a", 0, 0, 0], ["P", "24d", 0.2846, 0, 0.25]], "relaxed_in": "r²SCAN+rVV10", "starting_structure": "a guess, made by putting other elements into another crystal's structure, and relaxing or resizing it with learned potentials"}, "ground_state": {"method": "r²SCAN+rVV10", "program": "dft", "energy_above_hull_meV_per_atom": 29, "magnetic_order": "none"}, "notes_on_the_results": {"notes": ["The remaining notes are on the crystal's structure and ground state.", "The crystal lies 29 meV per atom above another structure of this formula, one from OQMD in space group C2/m."]}, "run_times": {"this_property": ["r²SCAN+rVV10 single point with electric field gradients (40 atoms, 32 k-points): 25 s on 16 vCPUs (Intel Xeon)."]}}